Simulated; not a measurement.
{"formula": "Pb(N3)Br", "space_group": "Pnma", "property": "orbital make-up of the electronic states", "method": {"name": "r²SCAN, with Löwdin's projections of the states", "program": "our DFT code", "known_error": "In our tests on 61 crystals, our DFT code and VASP agreed within 0.05 eV on a centre and 1 point on a share nine times in ten, but another choice of orbitals often changes a share by 10 to 60% of itself, and typically moves a centre by 0.1 eV, or by 0.3 for an early metal's d and 0.7 for a metal's p."}, "notes": ["Our DFT code projects the states on free atoms' orbitals, made orthogonal by Löwdin's method, and our own script averages over energy, so counts and shares are approximate.", "A shell's centre is the mean energy of the middle 80% of its filled states, over all its element's atoms, and its marks are the means around their 10% and 90% points. Its count includes its share of the bonds, so a formally empty shell has one too.", "What a shell has below the lowest energy that is counted, as in the 2s bands of N, O and F, is left out, so its count can be short.", "Energies are from the valence-band top, and states are counted down to −12 eV, or −17 for Pb 6s. A shell may have gaps between its marks, so its centre is a mean and needn't be a level. Weight in a distant band can pull a mark far out, and the centre too.", "The shares of the highest filled and the lowest empty state are means over any states that are degenerate with them. Those within 0.3 eV can differ, since a flatter band nearby can outweigh that state.", "The rest of the states lies in shells that aren't named, such as most elements' outer s, or in no orbital, as between the atoms.", "These states are calculated without spin–orbit coupling, which would split Br 4p and Pb 6p.", "The remaining notes are on the crystal's structure and ground state.", "r²SCAN makes azides too stable beside N₂. So an azide can seem stable though the real one would release energy by giving off N₂.", "Without spin–orbit coupling, the gap in r²SCAN of a halide of Tl or Pb is typically about 10% too narrow.", "With spin–orbit coupling a gap in r²SCAN is usually too narrow, so it needn't be nearer the real one than the gap without."], "values": {"filled_shells": {"Pb 6s": {"electrons_per_atom": 2.0, "centre_eV": -6.51, "lower_mark_eV": -8.7, "upper_mark_eV": -1.9}, "Pb 6p": {"electrons_per_atom": 1.1, "centre_eV": -3.39, "lower_mark_eV": -7.5, "upper_mark_eV": -1.2}, "N 2p": {"electrons_per_atom": 3.2, "centre_eV": -4.76, "lower_mark_eV": -7.7, "upper_mark_eV": -0.7}, "Br 4p": {"electrons_per_atom": 5.4, "centre_eV": -1.78, "lower_mark_eV": -3.0, "upper_mark_eV": -0.9}}, "shares_within_0.3_eV_of_the_valence_band_top_percent": {"N 2p": 68, "Br 4p": 16, "Pb 6s": 13, "Pb 6p": 2, "the rest": 1}, "shares_within_0.3_eV_of_the_conduction_band_bottom_percent": {"Pb 6p": 65, "N 2p": 22, "Br 4p": 5, "the rest": 8}, "shares_of_the_highest_filled_state_percent": {"N 2p": 67, "Br 4p": 16, "Pb 6s": 15, "Pb 6p": 1, "the rest": 1}, "shares_of_the_lowest_empty_state_percent": {"Pb 6p": 64, "N 2p": 24, "Br 4p": 6, "the rest": 6}}, "structure": {"cell": {"a": 7.947, "b": 4.262, "c": 11.264}, "sites": [["Pb", "4c", 0.2279, 0.25, 0.0686], ["N", "4c", 0.0019, 0.25, 0.8954], ["N", "4c", 0.0698, 0.25, 0.8009], ["N", "4c", 0.138, 0.25, 0.7104], ["Br", "4c", 0.1485, 0.25, 0.4018]], "relaxed_in": "r²SCAN", "starting_structure": "a calculated one from the Open Quantum Materials Database"}, "ground_state": {"method": "r²SCAN", "program": "our DFT code", "energy_above_hull_meV_per_atom": 303, "magnetic_order": "none"}, "run_times": {"this_property": ["Our DFT code, r²SCAN single point with density of states (20 atoms, 72 k-points, 455-point k-mesh for the density of states): 29 s on 16 vCPUs (AMD EPYC)."]}}